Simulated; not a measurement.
{"formula": "La3Pd4Ge2Si2", "space_group": "Immm", "property": "electric field gradients and quadrupole couplings", "method": {"name": "r²SCAN", "program": "our DFT code", "known_error": "In our tests on 74 crystals, 83 quadrupole couplings of various elements lay typically 10% from the measured ones, and within 25% four times in five, though small ones can be far off."}, "notes": ["The gradients are for atoms at rest. Vzz is the tensor's principal value of largest size. A coupling is the size of eQVzz/h, for the isotope's tabulated quadrupole moment Q (Stone, IAEA, INDC(NDS)-0833, 2021). A site's number counts its element's sites in the structure's order."], "caution": "Some of these results are doubtful; see the notes after them.", "structure": {"cell": {"a": 4.294, "b": 4.328, "c": 24.888}, "sites": [["La", "2a", 0, 0, 0], ["La", "4j", 0.5, 0, 0.3528], ["Pd", "4i", 0, 0, 0.2486], ["Pd", "4j", 0.5, 0, 0.0943], ["Ge", "4j", 0.5, 0, 0.1959], ["Si", "4i", 0, 0, 0.4516]], "relaxed_in": "r²SCAN", "starting_structure": "a calculated one from the Open Quantum Materials Database"}, "values": {"sites": {"La1": {"Vzz_1e21_V_per_m2": -4.36, "asymmetry": 0.23, "Vzz_axis": "along a", "isotope": "139La", "quadrupole_coupling_size_MHz": 21.7, "highest_NQR_line_MHz": 4.63}, "La2": {"Vzz_1e21_V_per_m2": 4.45, "asymmetry": 0.67, "Vzz_axis": "along b", "isotope": "139La", "quadrupole_coupling_size_MHz": 22.2, "highest_NQR_line_MHz": 4.52}, "Pd1": {"Vzz_1e21_V_per_m2": 1.52, "asymmetry": 0.1, "isotope": "105Pd", "quadrupole_coupling_size_MHz": 24.3, "highest_NQR_line_MHz": 7.28}, "Pd2": {"Vzz_1e21_V_per_m2": 15.6, "asymmetry": 0.51, "isotope": "105Pd", "quadrupole_coupling_size_MHz": 249, "highest_NQR_line_MHz": 71.4}, "Ge": {"Vzz_1e21_V_per_m2": -0.88, "asymmetry": 0.36, "isotope": "73Ge", "quadrupole_coupling_size_MHz": 4.16, "highest_NQR_line_MHz": 0.686}, "Si": {"Vzz_1e21_V_per_m2": 1.43, "asymmetry": 0.94}}}, "ground_state": {"method": "r²SCAN", "program": "our DFT code", "energy_above_hull_meV_per_atom": 35, "magnetic_order": "none"}, "notes_on_the_results": {"notes": ["The gradient at Pd1 and Pd2 is what is left of large parts that cancel. In our repeats of gradients over 0.3 × 10²¹ V/m² that passed our other checks, our DFT code's and VASP's sizes differed by over a quarter at 3 of 36 sites of Pd and 12 of 55 of Pt.", "At Pd1, Pd2, Ge and Si, a coarser mesh of k-points may change the gradient by up to a quarter, or by 0.04 × 10²¹ V/m² where it is small.", "Where the asymmetry is near 1, Vzz's sign and axis say little."]}, "run_times": {"this_property": ["Our DFT code, r²SCAN single point with electric field gradients (11 atoms, 880 k-points): 19 s on 16 vCPUs (AMD EPYC).", "Our DFT code, r²SCAN single point with electric field gradients (11 atoms, 400 k-points): 37 s on 4 vCPUs (AMD EPYC).", "Together these used 7.5 vCPU-minutes."]}}